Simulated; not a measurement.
{"formula": "HgSnF6", "space_group": "R-3", "property": "band gap", "method": {"name": "HSE06, without phonons or spin–orbit coupling, but for the values that name the coupling", "program": "dft"}, "notes": ["The change that spin–orbit coupling makes to the gap is from HSE06 made self-consistent with it."], "structure": {"cell": {"a": 5.256, "c": 15.248}, "sites": [["Hg", "3a", 0, 0, 0], ["Sn", "3b", 0, 0, 0.5], ["F", "18f", 0.0013, 0.3058, 0.4243]], "relaxed_in": "r²SCAN", "starting_structure": "a calculated one from the Materials Project"}, "values": {"band_gap_eV": 4.51, "gap_type": "direct", "valence_top_at": "Γ", "conduction_bottom_at": "Γ", "least_direct_gap_eV": 4.51, "band_gap_with_spin_orbit_eV": 4.37, "least_direct_gap_with_spin_orbit_eV": 4.37}, "ground_state": {"method": "r²SCAN", "program": "dft", "energy_above_hull_meV_per_atom": 0, "band_gap_eV": 3.17, "band_gap_with_spin_orbit_eV": 3.02, "magnetic_order": "none"}, "notes_on_the_results": {"on_the_method": {"known_error": "In our tests on ten ionic halides to which it gave 4 to 6 eV, HSE06 was 1.1 to 2.6 eV narrower than the measured band gap."}}, "run_times": {"this_property": ["HSE06 single point with band energies (8 atoms, 50 k-points, bands at 2 k-points): 9 s on 16 vCPUs (AMD EPYC).", "HSE06 single point (8 atoms, 50 k-points): 7 s on 16 vCPUs (AMD EPYC).", "HSE06+SOC single point (8 atoms, 50 k-points): 21 s on 16 vCPUs (AMD EPYC).", "Together these used 9.9 vCPU-minutes."]}}